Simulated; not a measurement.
{"series": "the step X–H → bare X + H on a nearby anion (X is the site's own atom), at the dangling bonds in a stack of amorphous HfO₂ on monolayer WS₂", "what_changes": "the site", "about": "These values are gathered from the members' own records, and the series may have further members that aren't given here. A pair of members is compared in the methods that have both. The methods disagree on it if two put it in opposite orders, each by more than any stated margin, and it's otherwise too close to tell if one is within that margin. Signs are counted likewise. A percentage is null where the mean size is within the margin. Agreement between methods doesn't show that they're right.", "quantities": [{"quantity": "the barrier from the start, in eV", "methods_and_checks": ["Plane-wave PAW DFT, with waves that fade out about a cutoff of 510 eV and end at 561, the one k-point (¼, ¼, ¼) and 0.01 eV of Gaussian smearing. A learned potential proposed each route, and r²SCAN and HSE06 each relaxed its ends and its elastic band, unless a member's note says otherwise. The other hybrids are single points on HSE06's path, and the other functionals on r²SCAN's. Each member has its own lowest route, so the partner atoms can differ, as well as what the series changes. A route has a start and an end. Each is this route's own local minimum, with the reactants or the products side by side, and their lowest form can lie well under it. In this stack r²SCAN has rVV10 and HSE06 has D3(BJ), and the others have no dispersion. Against 10 measured activation energies of H₂'s reaction with dangling bonds and of the H's loss, with zero-point terms, HSE06 was 0.35 eV off on average (16% of their size). That missed our marks, but beat predicting no change between like cases. The others' mean misses were: HISS 0.36 eV (17%), r²SCAN 0.39 eV (18%). At the Si and Ge of a channel, its barriers counted from H₂ in the gas were on average 0.33 eV too low (21%), and its energies to free an H atom 0.48 eV too high (18%). Some of the measured barriers count from H₂ dissolved in the oxide, which could move that first error by 0.1 eV (6%) either way. Those are all in Si, SiGe, SiC or SiO₂, and no other material's, passivant's or step's energy was checked."], "members": [{"member": "a dangling bond on O, backed by one Hf, at H194, 1.4 Å into the amorphous HfO₂ from interface 1, monolayer WS₂ under amorphous HfO₂", "note": "In HSE06 O121 doesn't end bare, but bonded to Hf77 too. In HSE06 and r²SCAN the end lies under 0.03 eV below the top, and so is hardly a minimum. The two paths differ in whether Hf52–O143 changes, so some of the functionals' spread may come from that.", "HSE06": 0.77, "HISS": 0.84, "r²SCAN": 0.69, "RPBE": 0.73}, {"member": "a dangling bond on O, backed by three Hf, at H191, 1.8 Å into the amorphous HfO₂ from interface 1, monolayer WS₂ under amorphous HfO₂", "HSE06": 0.68, "HISS": 0.72, "r²SCAN": 0.69, "RPBE": 0.78}, {"member": "a dangling bond on O, backed by two Hf, at H197, 1.5 Å into the amorphous HfO₂ from interface 2, monolayer WS₂ over amorphous HfO₂", "note": "The two paths differ in whether Hf50–O151 changes, so some of the functionals' spread may come from that.", "HSE06": 0.51, "HISS": 0.58, "r²SCAN": 0.49, "RPBE": 0.44}], "agreement": {"margin": 0.05, "all methods": {"on_each_member's_sign": {"agree": 3, "disagree": 0}, "on_each_pair's_order": {"agree": 2, "disagree": 0, "too_close_to_tell": 1}}, "HISS against HSE06": {"on_each_member's_sign": {"agree": 3, "disagree": 0}, "on_each_pair's_order": {"agree": 3, "disagree": 0}, "mean_difference": 0.06, "mean_absolute_difference_as_percent_of_the_mean_size": 9.2, "mean_absolute_difference_in_changes_between_members_as_percent_of_their_mean_size": 11.5}, "r²SCAN against HSE06": {"on_each_member's_sign": {"agree": 3, "disagree": 0}, "on_each_pair's_order": {"agree": 2, "disagree": 0, "too_close_to_tell": 1}, "mean_difference": -0.03, "mean_absolute_difference_as_percent_of_the_mean_size": 5.6, "mean_absolute_difference_in_changes_between_members_as_percent_of_their_mean_size": 34.6}, "RPBE against HSE06": {"on_each_member's_sign": {"agree": 3, "disagree": 0}, "on_each_pair's_order": {"agree": 2, "disagree": 0, "too_close_to_tell": 1}, "mean_difference": -0.00333, "mean_absolute_difference_as_percent_of_the_mean_size": 10.7, "mean_absolute_difference_in_changes_between_members_as_percent_of_their_mean_size": 65.4}}}, {"quantity": "the reverse barrier, in eV", "methods_and_checks": ["Plane-wave PAW DFT, with waves that fade out about a cutoff of 510 eV and end at 561, the one k-point (¼, ¼, ¼) and 0.01 eV of Gaussian smearing. A learned potential proposed each route, and r²SCAN and HSE06 each relaxed its ends and its elastic band, unless a member's note says otherwise. The other hybrids are single points on HSE06's path, and the other functionals on r²SCAN's. Each member has its own lowest route, so the partner atoms can differ, as well as what the series changes. A route has a start and an end. Each is this route's own local minimum, with the reactants or the products side by side, and their lowest form can lie well under it. In this stack r²SCAN has rVV10 and HSE06 has D3(BJ), and the others have no dispersion. Against 10 measured activation energies of H₂'s reaction with dangling bonds and of the H's loss, with zero-point terms, HSE06 was 0.35 eV off on average (16% of their size). That missed our marks, but beat predicting no change between like cases. The others' mean misses were: HISS 0.36 eV (17%), r²SCAN 0.39 eV (18%). At the Si and Ge of a channel, its barriers counted from H₂ in the gas were on average 0.33 eV too low (21%), and its energies to free an H atom 0.48 eV too high (18%). Some of the measured barriers count from H₂ dissolved in the oxide, which could move that first error by 0.1 eV (6%) either way. Those are all in Si, SiGe, SiC or SiO₂, and no other material's, passivant's or step's energy was checked."], "members": [{"member": "a dangling bond on O, backed by one Hf, at H194, 1.4 Å into the amorphous HfO₂ from interface 1, monolayer WS₂ under amorphous HfO₂", "note": "In HSE06 O121 doesn't end bare, but bonded to Hf77 too. In HSE06 and r²SCAN the end lies under 0.03 eV below the top, and so is hardly a minimum. The two paths differ in whether Hf52–O143 changes, so some of the functionals' spread may come from that.", "HSE06": 0.01, "HISS": 0.03, "r²SCAN": 0.01, "RPBE": 0.0}, {"member": "a dangling bond on O, backed by three Hf, at H191, 1.8 Å into the amorphous HfO₂ from interface 1, monolayer WS₂ under amorphous HfO₂", "HSE06": 1.11, "HISS": 1.21, "r²SCAN": 1.12, "RPBE": 1.18}, {"member": "a dangling bond on O, backed by two Hf, at H197, 1.5 Å into the amorphous HfO₂ from interface 2, monolayer WS₂ over amorphous HfO₂", "note": "The two paths differ in whether Hf50–O151 changes, so some of the functionals' spread may come from that.", "HSE06": 0.19, "HISS": 0.22, "r²SCAN": 0.18, "RPBE": 0.19}], "agreement": {"margin": 0.05, "all methods": {"on_each_member's_sign": {"agree": 2, "disagree": 0, "too_close_to_tell": 1}, "on_each_pair's_order": {"agree": 3, "disagree": 0}}, "HISS against HSE06": {"on_each_member's_sign": {"agree": 2, "disagree": 0, "too_close_to_tell": 1}, "on_each_pair's_order": {"agree": 3, "disagree": 0}, "mean_difference": 0.05, "mean_absolute_difference_as_percent_of_the_mean_size": 11.5, "mean_absolute_difference_in_changes_between_members_as_percent_of_their_mean_size": 7.3}, "r²SCAN against HSE06": {"on_each_member's_sign": {"agree": 2, "disagree": 0, "too_close_to_tell": 1}, "on_each_pair's_order": {"agree": 3, "disagree": 0}, "mean_difference": 0.0, "mean_absolute_difference_as_percent_of_the_mean_size": 1.5, "mean_absolute_difference_in_changes_between_members_as_percent_of_their_mean_size": 1.8}, "RPBE against HSE06": {"on_each_member's_sign": {"agree": 2, "disagree": 0, "too_close_to_tell": 1}, "on_each_pair's_order": {"agree": 3, "disagree": 0}, "mean_difference": 0.02, "mean_absolute_difference_as_percent_of_the_mean_size": 6.1, "mean_absolute_difference_in_changes_between_members_as_percent_of_their_mean_size": 7.3}}}, {"quantity": "the reaction energy, in eV", "methods_and_checks": ["Plane-wave PAW DFT, with waves that fade out about a cutoff of 510 eV and end at 561, the one k-point (¼, ¼, ¼) and 0.01 eV of Gaussian smearing. A learned potential proposed each route, and r²SCAN and HSE06 each relaxed its ends and its elastic band, unless a member's note says otherwise. The other hybrids are single points on HSE06's path, and the other functionals on r²SCAN's. Each member has its own lowest route, so the partner atoms can differ, as well as what the series changes. A route has a start and an end. Each is this route's own local minimum, with the reactants or the products side by side, and their lowest form can lie well under it. In this stack r²SCAN has rVV10 and HSE06 has D3(BJ), and the others have no dispersion. Against 10 measured activation energies of H₂'s reaction with dangling bonds and of the H's loss, with zero-point terms, HSE06 was 0.35 eV off on average (16% of their size). That missed our marks, but beat predicting no change between like cases. The others' mean misses were: HISS 0.36 eV (17%), r²SCAN 0.39 eV (18%). At the Si and Ge of a channel, its barriers counted from H₂ in the gas were on average 0.33 eV too low (21%), and its energies to free an H atom 0.48 eV too high (18%). Some of the measured barriers count from H₂ dissolved in the oxide, which could move that first error by 0.1 eV (6%) either way. Those are all in Si, SiGe, SiC or SiO₂, and no other material's, passivant's or step's energy was checked."], "members": [{"member": "a dangling bond on O, backed by one Hf, at H194, 1.4 Å into the amorphous HfO₂ from interface 1, monolayer WS₂ under amorphous HfO₂", "note": "In HSE06 O121 doesn't end bare, but bonded to Hf77 too. In HSE06 and r²SCAN the end lies under 0.03 eV below the top, and so is hardly a minimum. The two paths differ in whether Hf52–O143 changes, so some of the functionals' spread may come from that.", "HSE06": 0.76, "HISS": 0.81, "r²SCAN": 0.68, "RPBE": 0.73}, {"member": "a dangling bond on O, backed by three Hf, at H191, 1.8 Å into the amorphous HfO₂ from interface 1, monolayer WS₂ under amorphous HfO₂", "HSE06": -0.43, "HISS": -0.49, "r²SCAN": -0.44, "RPBE": -0.4}, {"member": "a dangling bond on O, backed by two Hf, at H197, 1.5 Å into the amorphous HfO₂ from interface 2, monolayer WS₂ over amorphous HfO₂", "note": "The two paths differ in whether Hf50–O151 changes, so some of the functionals' spread may come from that.", "HSE06": 0.32, "HISS": 0.36, "r²SCAN": 0.32, "RPBE": 0.25}], "agreement": {"margin": 0.05, "all methods": {"on_each_member's_sign": {"agree": 3, "disagree": 0}, "on_each_pair's_order": {"agree": 3, "disagree": 0}}, "HISS against HSE06": {"on_each_member's_sign": {"agree": 3, "disagree": 0}, "on_each_pair's_order": {"agree": 3, "disagree": 0}, "mean_difference": 0.01, "mean_absolute_difference_as_percent_of_the_mean_size": 9.9, "mean_absolute_difference_in_changes_between_members_as_percent_of_their_mean_size": 9.2}, "r²SCAN against HSE06": {"on_each_member's_sign": {"agree": 3, "disagree": 0}, "on_each_pair's_order": {"agree": 3, "disagree": 0}, "mean_difference": -0.03, "mean_absolute_difference_as_percent_of_the_mean_size": 6.0, "mean_absolute_difference_in_changes_between_members_as_percent_of_their_mean_size": 6.7}, "RPBE against HSE06": {"on_each_member's_sign": {"agree": 3, "disagree": 0}, "on_each_pair's_order": {"agree": 3, "disagree": 0}, "mean_difference": -0.0233, "mean_absolute_difference_as_percent_of_the_mean_size": 8.6, "mean_absolute_difference_in_changes_between_members_as_percent_of_their_mean_size": 8.4}}}, {"quantity": "the top's height over the separated reactants, with the site neutral, any molecule in the gas and any carrier at the band edge of monolayer WS₂, in eV", "methods_and_checks": ["Plane-wave PAW DFT, with waves that fade out about a cutoff of 510 eV and end at 561, the one k-point (¼, ¼, ¼) and 0.01 eV of Gaussian smearing. A learned potential proposed each route, and r²SCAN and HSE06 each relaxed its ends and its elastic band, unless a member's note says otherwise. The other hybrids are single points on HSE06's path, and the other functionals on r²SCAN's. Each member has its own lowest route, so the partner atoms can differ, as well as what the series changes. A route has a start and an end. Each is this route's own local minimum, with the reactants or the products side by side, and their lowest form can lie well under it. In this stack r²SCAN has rVV10 and HSE06 has D3(BJ), and the others have no dispersion. Against 10 measured activation energies of H₂'s reaction with dangling bonds and of the H's loss, with zero-point terms, HSE06 was 0.35 eV off on average (16% of their size). That missed our marks, but beat predicting no change between like cases. The others' mean misses were: HISS 0.36 eV (17%), r²SCAN 0.39 eV (18%). At the Si and Ge of a channel, its barriers counted from H₂ in the gas were on average 0.33 eV too low (21%), and its energies to free an H atom 0.48 eV too high (18%). Some of the measured barriers count from H₂ dissolved in the oxide, which could move that first error by 0.1 eV (6%) either way. Those are all in Si, SiGe, SiC or SiO₂, and no other material's, passivant's or step's energy was checked."], "members": [{"member": "a dangling bond on O, backed by one Hf, at H194, 1.4 Å into the amorphous HfO₂ from interface 1, monolayer WS₂ under amorphous HfO₂", "note": "In HSE06 O121 doesn't end bare, but bonded to Hf77 too. In HSE06 and r²SCAN the end lies under 0.03 eV below the top, and so is hardly a minimum. The two paths differ in whether Hf52–O143 changes, so some of the functionals' spread may come from that.", "HSE06": 0.77, "HISS": 0.84, "r²SCAN": 0.69, "RPBE": 0.73}, {"member": "a dangling bond on O, backed by three Hf, at H191, 1.8 Å into the amorphous HfO₂ from interface 1, monolayer WS₂ under amorphous HfO₂", "HSE06": 0.68, "HISS": 0.72, "r²SCAN": 0.69, "RPBE": 0.78}, {"member": "a dangling bond on O, backed by two Hf, at H197, 1.5 Å into the amorphous HfO₂ from interface 2, monolayer WS₂ over amorphous HfO₂", "note": "The two paths differ in whether Hf50–O151 changes, so some of the functionals' spread may come from that.", "HSE06": 0.51, "HISS": 0.58, "r²SCAN": 0.49, "RPBE": 0.44}], "agreement": {"margin": 0.05, "all methods": {"on_each_member's_sign": {"agree": 3, "disagree": 0}, "on_each_pair's_order": {"agree": 2, "disagree": 0, "too_close_to_tell": 1}}, "HISS against HSE06": {"on_each_member's_sign": {"agree": 3, "disagree": 0}, "on_each_pair's_order": {"agree": 3, "disagree": 0}, "mean_difference": 0.06, "mean_absolute_difference_as_percent_of_the_mean_size": 9.2, "mean_absolute_difference_in_changes_between_members_as_percent_of_their_mean_size": 11.5}, "r²SCAN against HSE06": {"on_each_member's_sign": {"agree": 3, "disagree": 0}, "on_each_pair's_order": {"agree": 2, "disagree": 0, "too_close_to_tell": 1}, "mean_difference": -0.03, "mean_absolute_difference_as_percent_of_the_mean_size": 5.6, "mean_absolute_difference_in_changes_between_members_as_percent_of_their_mean_size": 34.6}, "RPBE against HSE06": {"on_each_member's_sign": {"agree": 3, "disagree": 0}, "on_each_pair's_order": {"agree": 2, "disagree": 0, "too_close_to_tell": 1}, "mean_difference": -0.00333, "mean_absolute_difference_as_percent_of_the_mean_size": 10.7, "mean_absolute_difference_in_changes_between_members_as_percent_of_their_mean_size": 65.4}}}]}